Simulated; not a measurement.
{"step": "Ir(CO)2* → Ir(CO)* + CO*", "face": "Ir(100)", "about": "Part of a network of reactions for the thermal atomic layer deposition of Ir on itself. The slab was cut from the crystal at rev-vdW-DF2's lattice (a = 3.859 Å), and is 7.7 Å thick, with its lowest 60% of atoms held. In rev-vdW-DF2 its surface energy is 22% above that of the lowest face that was tried, (111). In rev-vdW-DF2's tests of this slab with Cl, CO and an adatom, a finer k-mesh than the energies' moved an energy of adsorption by up to 0.009 eV (0.5%), a wider cell (where the site was the same) by 0.02 eV (0.9%), and more held layers by 0.06 eV (3.3%), where the percentages are of those energies' mean size. This face is as it was cut. A real clean Ir(100) takes on a denser, nearly hexagonal top layer, which many adsorbates undo, and which wasn't calculated.", "method": "Plane-wave PAW DFT in our DFT code. rev-vdW-DF2 made the structures and vibrations, from starts that learned potentials proposed, and r²SCAN+rVV10, optB88-vdW and RPBE are single points on those structures. optB88-vdW is close kin to rev-vdW-DF2, so their agreement shows little, and RPBE has no dispersion, so it binds large fragments too weakly. A star marks what is adsorbed. Each fragment is alone in its cell on a clean face, where a film that grows is crowded and rough. Energies are electronic, with no zero-point energy unless they say so. The slab is Ir80, with its lowest 48 atoms held, in a cell of 1.19 nm² by 25 Å, with a dipole correction. Its k-mesh is 2×2 shifted for structures and 3×3 shifted for energies, which are extrapolated from a Gaussian smearing of 0.2 eV. Each energy had a search for lower electronic states. rev-vdW-DF2's also tested for a magnet, and the other methods have spin only where it found one. Wavenumbers are with the slab held still, so by the reduced mass the stretch of a bond to one of its atoms is too low, by up to about half where that atom is much the lighter. Reactants and products are each at their lowest found, and apart, from runs that aren't among those timed here. Atoms count as bonded within 1.22 times the sum of their covalent radii plus 0.1 Å, and hollows of different stacking aren't told apart.", "search": "The learned potential PET-MAD began 18 scans and 40 guesses with the bonds half made, and refined the lowest, which it also tried at 24 other places. Another learned potential climbed from 32 copies of the lowest tops. DFT tried 1 of the lowest paths, and a lower one may exist. Moves between sites and conformers are taken to be faster than the step. One calculator jumped between all these structures, which is the likely cause of any warning on its trajectory's energy.", "known_errors": ["Against 15 barriers of small molecules on Ru, Rh, Ir and NiAl, derived from measurements (three are those of functionals that match molecular beams, one of them RPBE), the mean absolute error was 0.41 eV (46% of the mean size) in rev-vdW-DF2, 0.50 (55%) in r²SCAN+rVV10, 0.35 (39%) in optB88-vdW and 0.16 (18%) in RPBE. On average rev-vdW-DF2 put the 7 from the gas 0.56 eV (77%) too low, the 5 splittings on the surface 0.29 eV (31%) too low and the 3 recombinations 0.28 eV (22%) too high. In rev-vdW-DF2, 29 differences between them of over 0.2 eV (0.87 on average) were 58% off, and 86% had the right sign. So rev-vdW-DF2 missed our pass mark (0.2 eV and 25%, with differences under 50% off and 85% right in sign). RPBE met it. Trends between faces are barely tested. No measured case had a halogen, a precursor or a large ligand, or was on Mo or a silicide.", "In all 26 whole reactions that were checked against tabulated enthalpies (of metal halides, carbonyls and RuO₄), all four methods put the way from the gaseous precursor to the film too far uphill, by a mean 1.6 to 1.9 eV a molecule (47% to 57% of the mean size). Their spread doesn't show this error, and how it's shared among the steps is unknown.", "A random 162 steps were searched again on PET-MAD alone, about three times as hard and from another seed. In rev-vdW-DF2 its top was over 0.1 eV lower (about 14% of a typical barrier) in 24, and that much higher in 11. Only 10 of the lower ones were converged saddles that lead to the products, and those were at most 0.5 eV lower.", "As a test of the program alone, VASP made r²SCAN+rVV10 single points on the same structures for 1099 steps of smaller fragments without spin. Its barriers differed from our DFT code's by a mean 0.004 eV (0.6% of their mean size), and by at most 0.03."], "outcome": "The top is a saddle that was converged on DFT's forces, with a negative curvature along its mode. DFT relaxations from its two sides gave the structures before and after it. Those could stop at 0.05 eV/Å, so either may be a shelf and no true minimum. It's the highest point of a path of several stages, not all of which DFT followed. This stage only stretches the bond past its limit, and the step then ends over a later saddle, 0.01 eV lower in rev-vdW-DF2.", "top_above_the_reactants_eV": {"rev-vdW-DF2": 0.08, "r²SCAN+rVV10": 0.09, "optB88-vdW": 0.1, "RPBE": 0.19, "range": "0.11 eV, 96% of their mean size (0.02 eV without RPBE)"}, "reaction_energy_eV": {"rev-vdW-DF2": -0.19, "r²SCAN+rVV10": -0.24, "optB88-vdW": -0.21, "RPBE": -0.19, "range": "0.05 eV, 24% of their mean size (0.05 eV without RPBE)", "signs": "agree"}, "rates": {"about": "By transition-state theory, at kT/h over the highest in free energy of the top and the two sides, with no tunnelling, diffusion or count of equivalent paths. Where two fragments meet, a constant is per site, and is to be multiplied by both coverages. The adsorbate's atoms vibrate harmonically on a rigid slab, with imaginary modes and those under 50 cm⁻¹ raised to that, which understates the entropy of what is loosely bound.", "°C": [200, 300, 400], "forward": {"rev-vdW-DF2_zero_point_change_to_the_top_eV": -0.03, "rev-vdW-DF2_prefactor_over_the_top_at_300_°C_per_s": "2.1e+12", "log10_rate_constant_per_s": {"rev-vdW-DF2": [11.7, 11.9, 11.9], "r²SCAN+rVV10": [11.7, 11.8, 11.9], "optB88-vdW": [11.6, 11.7, 11.8], "RPBE": [10.6, 10.9, 11.2], "range": [1.1, 1.0, 0.7], "range_without_RPBE": [0.1, 0.2, 0.1]}}, "backward": {"rev-vdW-DF2_zero_point_change_to_the_top_eV": -0.03, "rev-vdW-DF2_prefactor_over_the_top_at_300_°C_per_s": "1.5e+12", "log10_rate_constant_per_s": {"rev-vdW-DF2": [9.5, 10.0, 10.3], "r²SCAN+rVV10": [9.0, 9.6, 10.0], "optB88-vdW": [9.2, 9.7, 10.1], "RPBE": [8.5, 9.1, 9.6], "range": [1.0, 0.9, 0.7], "range_without_RPBE": [0.5, 0.4, 0.3]}}}, "in_rev-vdW-DF2": {"apart": {"Ir(CO)2*": "Ir to 4 Ir", "Ir(CO)*": "Ir to 4 Ir", "CO*": "C to 1 Ir"}, "along_the_path": {"before": {"eV_against_the_top_on_the_structures_mesh": -0.02, "parting_Ir1–C4_Å": 2.02, "bonded": "Ir to 4 Ir; C to 1 Ir"}, "top": {"eV_against_the_top_on_the_structures_mesh": 0.0, "parting_Ir1–C4_Å": 2.16, "bonded": "Ir to 4 Ir; C to 1 Ir"}, "after": {"eV_against_the_top_on_the_structures_mesh": -0.04, "parting_Ir1–C4_Å": 2.69, "bonded": "Ir to 4 Ir; C to 1 Ir"}}, "at_the_top": {"bonds_to_the_slab_Å": {"Ir1–Ir(s)": [2.63, 2.64, 2.65, 2.67], "C4–Ir(s)": [1.94]}, "own_bonds_Å": {"Ir1–C2": 1.86, "C2–O3": 1.16, "Ir1–C4": 2.16, "C4–O5": 1.17}, "bader_charge_e": -0.17, "bader_charges_e": {"Ir1": 0.2, "C2": 0.93, "O3": -1.07, "C4": 0.82, "O5": -1.04}, "work_function_eV": {"clean": 5.81, "with_it": 5.96}, "d_band_centre_of_the_bonded_atoms_when_clean_eV": -2.02, "largest_move_of_a_slab_atom_Å": 0.21, "wavenumbers_cm-1": "69i 28 40 84 88 120 127 182 354 393 407 422 507 1845 1982", "structure_Å": "Ir1 0.00 0.00 1.82; C2 -0.95 0.95 3.11; O3 -1.54 1.55 3.90; C4 1.51 -1.52 2.11; O5 1.91 -1.92 3.14; Ir(s) -1.36 -1.40 0.05; Ir(s) -1.37 1.37 0.01; Ir(s) 1.48 -1.48 0.17; Ir(s) 1.40 1.36 0.05"}}, "run_times": ["a search for a fragment's poses with the learned potential PET-MAD (85 atoms): 995 s on 16 vCPUs (AMD EPYC).", "a search for a step's saddles with the learned potential PET-MAD (85 atoms): 1,020 s on 16 vCPUs (Intel Xeon).", "rev-vdW-DF2 search for a saddle and its ends in our DFT code, with the learned potential PET-MAD choosing the steps, 4 runs (85 atoms): 710 to 1,757 s each on 16 vCPUs (AMD EPYC, Intel Xeon).", "rev-vdW-DF2 relaxation of a slab in our DFT code (80 atoms): 58 s on 16 vCPUs (Intel Xeon).", "rev-vdW-DF2 single point on a slab in our DFT code, with a search for lower electronic states, 3 runs (80 to 85 atoms): 29 to 641 s each on 16 vCPUs (AMD EPYC).", "r²SCAN+rVV10 single point on a slab in our DFT code, with a search for lower electronic states, 2 runs (80 to 85 atoms): 193 to 493 s each on 16 vCPUs (AMD EPYC, Intel Xeon).", "optB88-vdW single point on a slab in our DFT code, with a search for lower electronic states, 2 runs (80 to 85 atoms): 49 to 272 s each on 16 vCPUs (AMD EPYC, Intel Xeon).", "RPBE single point on a slab in our DFT code, with a search for lower electronic states, 2 runs (80 to 85 atoms): 56 s each on 16 vCPUs (AMD EPYC).", "searches for saddles and their ends with a learned potential, and not DFT (85 atoms): 15 s on one shared H100.", "rev-vdW-DF2 force constants of an adsorbate by finite differences in our DFT code (85 atoms): 465 s on 16 vCPUs (AMD EPYC)."]}